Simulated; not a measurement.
{"formula": "ZnMnTeSe", "space_group": "R3m", "property": "electronic permittivity and Born charges", "method": {"name": "HSE06 perturbation theory, with the ions held, on the structure from r²SCAN+rVV10, in its magnetic order and averaged over that order's domains", "program": "dft", "known_error": "In our tests of HSE06 on 15 magnetic insulators, beside four in which it gave no value or didn't finish, the electronic permittivity was typically 6% from the measured one, and no crystal's mean error was much over 10%, except in two compounds of Eu, whose values were 20 and 51% too high."}, "notes": ["The indices and the reflectance, at normal incidence, hold well below the gap and above the vibrations, and the polarisability is by Clausius and Mossotti's relation. A single permittivity is a mean over directions, and the single index and the reflectance follow from the mean electronic permittivity. The principal indices are listed lowest first, and the birefringence is their spread.", "Tensors have x along a and y in the plane of a and b, and a Born tensor is that of the atom at its site's listed position, with a row for each direction of the field.", "The structure's stability wasn't tested in HSE06.", "The values leave out spin–orbit coupling.", "The remaining notes are on the crystal's structure and ground state.", "Without a U, the gap in r²SCAN+rVV10 of a compound with moments on an open d shell can be several times too narrow.", "With spin–orbit coupling a gap in r²SCAN+rVV10 is usually too narrow, so it needn't be nearer the real one than the gap without.", "r²SCAN+rVV10 can choose the wrong magnetic order, or give one to a crystal that really has none."], "caution": "The crystal's structure or ground state is in some doubt; see the notes after the results.", "values": {"electronic_permittivity": 6.26, "refractive_index": 2.5, "principal_refractive_indices": [2.474, 2.514, 2.514], "birefringence": 0.04, "reflectance_below_the_gap": 0.184, "electronic_polarisability_Å3_per_formula_unit": 16.1, "electronic_permittivity_tensor": [[6.32, 0, 0], [0, 6.32, 0], [0, 0, 6.12]], "born_charges_e": [{"site": "Zn", "mean": 1.98, "tensor": [[2.01, 0, 0], [0, 2.01, 0], [0, 0, 1.94]]}, {"site": "Mn", "mean": 1.91, "tensor": [[1.9, 0, 0], [0, 1.9, 0], [0, 0, 1.93]]}, {"site": "Te", "mean": -1.86, "tensor": [[-1.9, 0, 0], [0, -1.9, 0], [0, 0, -1.79]]}, {"site": "Se", "mean": -2.03, "tensor": [[-2.01, 0, 0], [0, -2.01, 0], [0, 0, -2.09]]}]}, "structure": {"cell": {"a": 4.222, "c": 20.557}, "sites": [["Zn", "3a", 0, 0, 0], ["Mn", "3a", 0, 0, 0.4881], ["Te", "3a", 0, 0, 0.6211], ["Se", "3a", 0, 0, 0.1193]], "relaxed_in": "r²SCAN+rVV10", "starting_structure": "a calculated one from the Alexandria database"}, "ground_state": {"method": "r²SCAN+rVV10", "program": "dft", "energy_above_hull_meV_per_atom": 37, "magnetic_order": "antiferromagnetic"}, "notes_on_the_results": {"notes": ["The remaining notes are on the crystal's structure and ground state.", "A non-collinear magnetic order, of which none was calculated, is likely to be lower.", "In its magnetic order, a distortion strains the crystal by up to 0.3%, which is averaged out in the structure that is given."]}, "run_times": {"this_property": ["HSE06 single point (8 atoms, 24 k-points, spin-polarised): 17 s on 16 vCPUs (AMD EPYC).", "HSE06 DFPT permittivity and Born charges with their ground state (8 atoms, 24 k-points, 432-point k-mesh for the field's response in a reduced basis, 504-point k-mesh for the sum of the electric susceptibility, 12-point k-mesh for the exact exchange in that response, spin-polarised): 51 min on 32 vCPUs (Intel Xeon).", "Together these used 27 vCPU-hours."]}}